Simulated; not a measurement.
{"step": "CH3OH* + Cl* → CH3O* + HCl*", "face": "Mo(110)", "about": "Part of a network of reactions for the thermal atomic layer deposition of Mo on itself. The slab was cut from the crystal at rev-vdW-DF2's lattice (a = 3.149 Å), and is 6.7 Å thick, with its lowest 50% of atoms held. In rev-vdW-DF2's tests of this slab with Cl, CO and an adatom, a finer k-mesh than the energies' moved an energy of adsorption by up to 0.03 eV (1.5%), a wider cell (where the site was the same) by 0.02 eV (0.8%), and more held layers by 0.02 eV (0.9%), where the percentages are of those energies' mean size. ", "method": "Plane-wave PAW DFT in our DFT code. rev-vdW-DF2 made the structures and vibrations, from starts that learned potentials proposed, and r²SCAN+rVV10, optB88-vdW and RPBE are single points on those structures. optB88-vdW is close kin to rev-vdW-DF2, so their agreement shows little, and RPBE has no dispersion, so it binds large fragments too weakly. A star marks what is adsorbed. Each fragment is alone in its cell on a clean face, where a film that grows is crowded and rough. Energies are electronic, with no zero-point energy unless they say so. The slab is Mo64, with its lowest 32 atoms held, in a cell of 1.12 nm² by 25 Å, with a dipole correction. Its k-mesh is 2×2 shifted for structures and 3×3 for energies, which are extrapolated from a Gaussian smearing of 0.2 eV. Each energy had a search for lower electronic states. rev-vdW-DF2's also tested for a magnet, and the other methods have spin only where it found one. Wavenumbers are with the slab held still, so by the reduced mass the stretch of a bond to one of its atoms is too low, by up to about half where that atom is much the lighter. Reactants and products are each at their lowest found, and apart, from runs that aren't among those timed here. Atoms count as bonded within 1.22 times the sum of their covalent radii plus 0.1 Å, and hollows of different stacking aren't told apart.", "search": "The learned potential PET-MAD began 36 scans and 80 guesses with the bonds half made, and refined the lowest. DFT tried 1 of the lowest paths, and a lower one may exist. Moves between sites and conformers are taken to be faster than the step. One calculator jumped between all these structures, which is the likely cause of any warning on its trajectory's energy.", "known_errors": ["Against 15 barriers of small molecules on Ru, Rh, Ir and NiAl, derived from measurements (three are those of functionals that match molecular beams, one of them RPBE), the mean absolute error was 0.41 eV (46% of the mean size) in rev-vdW-DF2, 0.50 (55%) in r²SCAN+rVV10, 0.35 (39%) in optB88-vdW and 0.16 (18%) in RPBE. On average rev-vdW-DF2 put the 7 from the gas 0.56 eV (77%) too low, the 5 splittings on the surface 0.29 eV (31%) too low and the 3 recombinations 0.28 eV (22%) too high. In rev-vdW-DF2, 29 differences between them of over 0.2 eV (0.87 on average) were 58% off, and 86% had the right sign. So rev-vdW-DF2 missed our pass mark (0.2 eV and 25%, with differences under 50% off and 85% right in sign). RPBE met it. Trends between faces are barely tested. No measured case had a halogen, a precursor or a large ligand, or was on Mo or a silicide.", "A random 162 steps were searched again on PET-MAD alone, about three times as hard and from another seed. In rev-vdW-DF2 its top was over 0.1 eV lower (about 14% of a typical barrier) in 24, and that much higher in 11. Only 10 of the lower ones were converged saddles that lead to the products, and those were at most 0.5 eV lower.", "As a test of the program alone, VASP made r²SCAN+rVV10 single points on the same structures for 1099 steps of smaller fragments without spin. Its barriers differed from our DFT code's by a mean 0.004 eV (0.6% of their mean size), and by at most 0.03."], "outcome": "On the lowest proposed path DFT found no saddle, and its products relaxed straight back to the reactants. The path may rise further, so the barrier is a lower bound for it. The top is no stationary point: DFT relaxed it with its reacting coordinates held where PET-MAD's path was highest, and with springs on any other bond within the adsorbate that was about to part.", "reaction_energy_eV": {"rev-vdW-DF2": 0.91, "r²SCAN+rVV10": 0.99, "optB88-vdW": 0.88, "RPBE": 0.98, "range": "0.11 eV, 12% of their mean size (0.11 eV without RPBE)", "signs": "agree"}, "in_rev-vdW-DF2": {"apart": {"CH3OH*": "O to 1 Mo", "Cl*": "Cl to 3 Mo", "CH3O*": "O to 3 Mo", "HCl*": "Cl to 1 Mo"}, "along_the_path": {"before": {"eV_against_the_top_on_the_structures_mesh": -1.28, "parting_O5–H6_Å": 0.99, "forming_H6–Cl7_Å": 3.16, "bonded": "O to 2 Mo; Cl to 3 Mo"}, "top": {"eV_against_the_top_on_the_structures_mesh": 0.0, "parting_O5–H6_Å": 2.59, "forming_H6–Cl7_Å": 1.29, "bonded": "O to 2 Mo; Cl to 2 Mo"}}, "at_the_top": {"bonds_to_the_slab_Å": {"O5–Mo(s)": [2.12, 2.15], "Cl7–Mo(s)": [2.69, 2.7]}, "own_bonds_Å": {"C1–H2": 1.11, "C1–H3": 1.1, "C1–H4": 1.1, "C1–O5": 1.43, "H6–Cl7": 1.29}, "bader_charge_e": -0.71, "bader_charges_e": {"C1": 0.47, "H2": -0.01, "H3": -0.0, "H4": 0.02, "O5": -1.14, "H6": 0.27, "Cl7": -0.33}, "work_function_eV": {"clean": 4.84, "with_it": 4.11}, "d_band_centre_of_the_bonded_atoms_when_clean_eV": -0.21, "largest_move_of_a_slab_atom_Å": 0.13, "wavenumbers_cm-1": "347i 212i 72 88 115 123 138 161 202 315 343 975 1106 1130 1397 1415 1421 2693 2817 2926 2989", "structure_Å": "C1 0.00 0.00 2.83; H2 0.00 -1.07 2.54; H3 0.89 0.17 3.46; H4 -0.91 0.21 3.41; O5 0.05 0.85 1.69; H6 1.84 2.37 2.79; Cl7 1.81 3.58 2.33; Mo(s) 1.43 0.74 0.05; Mo(s) -1.36 0.92 0.09; Mo(s) 0.46 3.54 0.00; Mo(s) 3.26 3.38 0.06"}}, "run_times": ["a search for a fragment's poses with the learned potential PET-MAD (70 atoms): 112 s on 16 vCPUs (AMD EPYC).", "a search for a step's saddles with the learned potential PET-MAD (71 atoms): 1,790 s on 16 vCPUs (AMD EPYC).", "rev-vdW-DF2 search for a saddle and its ends in our DFT code, with the learned potential PET-MAD choosing the steps (71 atoms): 1,133 s on 16 vCPUs (AMD EPYC).", "rev-vdW-DF2 relaxation of a slab in our DFT code (64 atoms): 29 s on 16 vCPUs (AMD EPYC).", "rev-vdW-DF2 single point on a slab in our DFT code, with a search for lower electronic states, 3 runs (64 to 71 atoms): 20 to 482 s each on 16 vCPUs (AMD EPYC).", "r²SCAN+rVV10 single point on a slab in our DFT code, with a search for lower electronic states, 2 runs (64 to 71 atoms): 166 to 198 s each on 16 vCPUs (AMD EPYC).", "optB88-vdW single point on a slab in our DFT code, with a search for lower electronic states, 2 runs (64 to 71 atoms): 41 to 95 s each on 16 vCPUs (AMD EPYC).", "RPBE single point on a slab in our DFT code, with a search for lower electronic states, 2 runs (64 to 71 atoms): 45 to 77 s each on 16 vCPUs (AMD EPYC).", "rev-vdW-DF2 force constants of an adsorbate by finite differences in our DFT code, 2 runs (71 atoms): 422 to 520 s each on 16 vCPUs (AMD EPYC)."]}